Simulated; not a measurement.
{"formula": "Sb2AsSe2", "space_group": "C2/m", "property": "Seebeck coefficient against doping and temperature", "of": {"carriers": "holes"}, "method": {"name": "Boltzmann equation at a constant relaxation time, on r²SCAN's bands with spin–orbit coupling and without rVV10", "program": "The DFT code and BoltzTraP2 26.3.1", "known_error": "In our tests on six undoped semimetals at 300 K, it had the wrong sign in four, and missed the measured coefficients by 9 to 177 μV/K. In later tests with the DFT code on ScAs and WSi₂, whose bands overlap by over 1 eV, it had the right signs, and missed their small coefficients by up to 7 μV/K. In our tests on 18 doped crystals with gaps under 1 eV in r²SCAN, it missed 76 measured coefficients by 24 μV/K in the median, and nine in ten by under 100. Our checks add no k-points between the lines that a note describes, so a value can occasionally be off by several times what they show, above all where many bands cross near an edge, as in a supercell."}, "notes": ["The undoped values hang on the gap, and the coefficient above all on the assumption that electrons and holes have the same relaxation time.", "Each mass is that of one parabolic band with as many holes and the same conductivity or Seebeck coefficient. Those are of the holes alone, and count the undoped crystal's own among them.", "The values without an axis are for grains of all orientations side by side. In so low a symmetry the axes are the conductivity's principal ones, which are found anew at each doping and temperature.", "While one sign of carrier conducts, the coefficient depends on how the relaxation time changes with energy, and not on its length. The second set of values has scattering in proportion to the density of states, which in doped crystals missed measurements by more, nearly always falling short, and sometimes had the wrong sign.", "Doping only moves the Fermi level in the static crystal's bands, which is crude at 10²¹ per cm³. Phonon drag and polarons are left out, and whether the crystal can be so doped or so heated isn't calculated."], "caution": "Some of these results are doubtful; see the notes after them.", "values": {"net_doping_per_cm3": [1e+18, 1e+19, 1e+20, 1e+21], "seebeck_coefficient_microvolt_per_K": {"300 K": [32, 198, 72, 25], "600 K": [-80, 54, 146, 59], "900 K": [-74, -32, 165, 92]}, "seebeck_coefficient_with_scattering_by_density_of_states_microvolt_per_K": {"300 K": [-38, 162, 19, 3], "600 K": [-90, -7, 55, 6], "900 K": [-79, -62, 47, 11]}, "seebeck_coefficient_by_axis_microvolt_per_K": {"best conducting": {"300 K": [-142, 190, 65, 35], "600 K": [-208, -113, 134, 71], "900 K": [-205, -189, 176, 104]}, "second": {"300 K": [256, 192, 60, 16], "600 K": [180, 212, 186, 51], "900 K": [173, 193, 240, 89]}, "third": {"300 K": [246, 224, 93, 12], "600 K": [178, 249, 115, 37], "900 K": [197, 227, 60, 64]}}, "conductivity_over_relaxation_time_1e18_per_ohm_m_s": {"300 K": [0.17, 0.68, 5.9, 41], "600 K": [1.3, 1.3, 5.7, 39], "900 K": [3.4, 3.3, 5.7, 37]}, "conductivity_over_relaxation_time_by_axis_1e18_per_ohm_m_s": {"best conducting": {"300 K": [0.29, 0.99, 7.3, 62], "600 K": [2.6, 2.0, 6.8, 59], "900 K": [6.8, 6.0, 6.2, 55]}, "second": {"300 K": [0.15, 0.61, 5.3, 39], "600 K": [0.78, 1.2, 5.6, 37], "900 K": [1.8, 2.1, 6.0, 36]}, "third": {"300 K": [0.076, 0.44, 5.2, 22], "600 K": [0.53, 0.77, 4.7, 20], "900 K": [1.6, 1.8, 5.0, 19]}}, "undoped_seebeck_coefficient_microvolt_per_K": {"300 K": -135, "600 K": -94, "900 K": -79}, "undoped_seebeck_coefficient_with_scattering_by_density_of_states_microvolt_per_K": {"300 K": -165, "600 K": -98, "900 K": -81}, "undoped_seebeck_coefficient_by_axis_microvolt_per_K": {"best conducting": {"300 K": -268, "600 K": -214, "900 K": -206}, "second": {"300 K": 209, "600 K": 171, "900 K": 171}, "third": {"300 K": 116, "600 K": 165, "900 K": 193}}, "undoped_conductivity_over_relaxation_time_1e18_per_ohm_m_s": {"300 K": 0.18, "600 K": 1.3, "900 K": 3.5}, "undoped_conductivity_over_relaxation_time_by_axis_1e18_per_ohm_m_s": {"best conducting": {"300 K": 0.39, "600 K": 2.8, "900 K": 7.0}, "second": {"300 K": 0.11, "600 K": 0.75, "900 K": 1.8}, "third": {"300 K": 0.059, "600 K": 0.51, "900 K": 1.6}}, "undoped_carriers_of_each_sign_per_cm3": {"300 K": 8.5e+17, "600 K": 7.1e+18, "900 K": 2.1e+19}, "fermi_level_below_the_valence_band_top_eV": {"300 K": [-0.05, 0.01, 0.14, 0.41], "600 K": [-0.07, -0.03, 0.12, 0.4], "900 K": [-0.07, -0.05, 0.07, 0.38]}, "conductivity_mass_in_electron_masses": {"300 K": [0.42, 0.42, 0.47, 0.69], "600 K": [0.45, 0.46, 0.5, 0.72], "900 K": [0.52, 0.52, 0.55, 0.77]}, "seebeck_mass_in_electron_masses": {"300 K": [0.49, 0.48, 0.53, 0.82], "600 K": [0.54, 0.54, 0.66, 0.99], "900 K": [0.68, 0.69, 0.76, 1.1]}, "highest_power_factor_over_relaxation_time_1e10_W_per_m_K2_s": {"300 K": 6.3, "600 K": 18, "900 K": 32}, "doping_at_that_power_factor_per_cm3": {"300 K": 3e+20, "600 K": 4e+20, "900 K": 6e+20}, "seebeck_coefficient_at_that_power_factor_microvolt_per_K": {"300 K": 59, "600 K": 97, "900 K": 115}, "with_a_coefficient_of_at_least_100_microvolt_per_K": {"highest_power_factor_over_relaxation_time_1e10_W_per_m_K2_s": {"300 K": 3.1, "600 K": 18}, "doping_at_that_power_factor_per_cm3": {"300 K": 2e+19, "600 K": 4e+20}, "seebeck_coefficient_at_that_power_factor_microvolt_per_K": {"300 K": 139, "600 K": 100}}, "gap_of_these_bands_eV": 0.12}, "structure": {"cell": {"a": 11.144, "b": 4.035, "c": 12.978, "beta": 114.29}, "sites": [["Sb", "4i", 0.0875, 0, 0.3982], ["Sb", "4i", 0.288, 0, 0.837], ["As", "4i", 0.1145, 0, 0.0117], ["Se", "4i", 0.328, 0, 0.4207], ["Se", "4i", 0.4805, 0, 0.77]], "relaxed_in": "r²SCAN+rVV10", "starting_structure": "a calculated one, made by putting other elements into a structure from the Materials Project or the Crystallography Open Database and relaxing it with the learned potential PET-OMat"}, "ground_state": {"method": "r²SCAN+rVV10", "program": "dft", "energy_above_hull_meV_per_atom": 0, "magnetic_order": "none"}, "notes_on_the_results": {"notes": ["The undoped crystal's own electrons and holes change the coefficient by 10 μV/K or more up to 10¹⁹ per cm³ at 300 K, up to 10¹⁹ at 600 K and up to 10²⁰ at 900 K, and the second set's often at heavier doping and lower temperature too. Those values, of which some even have their sign reversed, hang on the gap, and on giving electrons and holes the same relaxation time. r²SCAN usually makes a gap too narrow. HSE06 gives these bands a gap of 0.29 eV.", "The bands have a gap of 0.12 eV, against a gap of 0.12 eV without spin–orbit coupling. A narrow gap or an overlap can change much with the method, and these results with it.", "Within 0.3 eV of their top, the valence bands have maxima at the zone-boundary point k = (1, 0, 0) (one valley). Here k is in the reciprocal axes of the conventional cell. Valleys with a barrier of under 15 meV between them count as one. Where two bands cross, the interpolation can make the crossing look like a valley.", "The sums count the calculated bands' states within 1.2 eV of the band edges, with BoltzTraP2's limit on the Fermi function's argument (fd._FD_XMAX) set to 60. For the second set, our script finds the mean squared velocity at each energy in bins of 0.005 meV, on up to eight randomly shifted k-meshes.", "BoltzTraP2 interpolated the bands from 1,249 k-points that symmetry leaves distinct, and misses further points near the edges by about 1 meV. The crystal's lattice planes lie up to 11.8 Å apart, so each k-point near a band edge was put on a line of 12 across the zone, at right angles to those planes. As a check, the sums were repeated with lines of half as many, and with a Fourier series that is smoother from one line to the next, and on a coarser mesh of the interpolated bands, each time with other random shifts. That changes the given tables of Seebeck coefficients and conductivities by 3% or less, with a coefficient's size taken as at least 86 μV/K and at most 500.", "The highest power factor is sought among the dopings of 10¹⁷ to 10²¹ per cm³ that give the coefficient the carriers' own sign, and leave the Fermi level within 0.5 eV of the gap. At 300 and 600 K its coefficient is under 100 μV/K in size, so the carriers' own conduction of heat would leave a poor thermoelectric.", "The remaining notes are on the crystal's structure and ground state.", "In r²SCAN+rVV10, a gap as narrow as this crystal's is often half the real one, or less."]}, "run_times": {"this_property": ["r²SCAN single point, 2 runs (10 atoms): 8 s (36 k-points) and 34 s (180 k-points) on 4 vCPUs (Intel Xeon).", "r²SCAN single point with band energies, 4 runs (10 atoms, 108 k-points): from 13 s (bands at 29 k-points) to 46 s (bands at 10 k-points) on 4 vCPUs, summing to 1.8 min.", "r²SCAN+SOC single point with band energies, 7 runs (10 atoms, 100 k-points): from 24 s (bands at 53 k-points) to 2.8 min (bands at 229 k-points) on 16 vCPUs, summing to 11 min.", "BoltzTraP2, band interpolation and Boltzmann transport, 4 runs (10 atoms, 8 bands): from 65 s to 2.2 min (both of those: 1,249 irreducible k-points) on 4 vCPUs (Intel Xeon), summing to 7.2 min.", "BoltzTraP2, band interpolation and search for valleys (10 atoms, 8 bands, 569 irreducible k-points): 20 s on 4 vCPUs (Intel Xeon).", "Together these used 3.7 vCPU-hours."]}}